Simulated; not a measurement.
{"formula": "Y2O3", "space_group": "Ia-3", "property": "sound speeds, the Debye temperature, and rough estimates of the thermal conductivity", "method": {"name": "Christoffel's equation for sound, starting from the crystal as relaxed in optB86b-vdW", "program": "VASP 6.6.1", "run_in": "optB86b-vdW", "by_quantity": ["Debye temperature, longitudinal speed of sound, transverse speed of sound: optB86b-vdW, from the elastic constants"], "in_general": "The elastic constants, from strained cells in the ground state's own method, give the speeds and the Debye temperature. Cahill's model gives the conductivity of a glass, and Slack's formula a rough one for the crystal, with no scattering calculated and the anharmonicity guessed from Poisson's ratio. In our test on 51 measured crystals, with r²SCAN's elastic constants, Slack's was typically off by a factor of 2.6, either way. The ground state's own program gives the stresses. Our own scripts fit the elastic constants to them, and apply the published formulas."}, "values": {"longitudinal_sound_speed_of_a_polycrystal_in_km/s": 6.79, "shear_sound_speed_of_a_polycrystal_in_km/s": 3.59, "Debye_mean_of_the_sound_speeds_in_km/s": 4.0, "highest_sound_speed_in_any_direction_in_km/s": 6.99, "lowest_sound_speed_in_any_direction_in_km/s": 3.21, "acoustic_impedance_of_a_polycrystal_in_MRayl": 34.2, "Debye_temperature_from_the_elastic_constants_in_K": 485, "least_lattice_thermal_conductivity_at_300_K_by_Cahill's_model_in_W/(m_K)": 1.08, "lattice_thermal_conductivity_at_300_K_by_Slack's_formula_in_W/(m_K)": 3.4}, "structure": {"cell": {"a": 10.6}, "sites": [["Y", "8a", 0, 0, 0], ["Y", "24d", 0.2829, 0, 0.25], ["O", "48e", 0.0981, 0.141, 0.6299]], "relaxed_in": "optB86b-vdW", "starting_structure": "a measured one from the Crystallography Open Database"}, "notes_on_the_results": {"notes": ["Sound, from the elastic constants by VASP's optB86b-vdW: in a polycrystal 6.79 km/s lengthwise and 3.59 in shear, from a bulk modulus of 145 GPa, a shear modulus of 65.0 GPa and a density of 5.04 g/cm³. Its acoustic impedance is 34.2 MRayl.", "The three waves' speeds in km/s are 6.53, 3.87 and 3.87 along a. Over all directions they range from 3.21 to 6.99.", "Debye temperature: 485 K, from a mean speed of 4.00 km/s, which is over the single crystal's directions and weights the slowest waves most.", "Cahill's model gives 1.08 W/(m K) at 300 K for the conductivity that its lattice would have as a glass, which is roughly the least that it could have.", "Slack's formula gives 3.4 W/(m K) at 300 K, for 40 atoms in the primitive cell and a Grüneisen parameter of 1.81, which is only guessed from Poisson's ratio, 0.31. No scattering of phonons was calculated."]}, "run_times": {"this_calculation": ["The learned potential PET-OMat, finite-difference Hessian to precondition DFT's relaxation, 3 runs (40 atoms): 8 to 13 s each on 4 vCPUs (Intel Xeon), summing to 33 s.", "VASP, optB86b-vdW relaxation in a fixed cell for the elastic constants, 3 runs (40 atoms, 32 k-points): from 6.1 min (2 steps) to 75 min (10 steps) on 32 vCPUs, summing to 2.6 h.", "Together these used 83 vCPU-hours."]}}